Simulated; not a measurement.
{"formula": "Mg2Al3TiS8", "space_group": "R-3m", "property": "refractive index and optical absorption", "method": {"name": "r²SCAN by independent particles, moved to HSE06's gap, without excitons, local fields, phonons or spin–orbit coupling", "program": "dft", "known_error": "We have no test on magnets, and in our tests on 54 other crystals with direct gaps over 1.2 eV, it missed the refractive index measured below the gap by 3% on average."}, "notes": ["HSE06 can hold up moments and open a false gap in a compound that is really a metal, as many with one d electron or a mixed valence are.", "The onsets share the error of HSE06's gap. In our tests on 44 magnetic insulators of 3d metals, HSE06 missed the measured gap, mostly an edge of absorption, by 0.7 eV on average, and was usually too wide.", "The remaining notes are on the crystal's structure and ground state.", "r²SCAN can choose the wrong magnetic order, or give one to a crystal that really has none."], "caution": "Some of these results are doubtful; see the notes after them.", "values": {"refractive_index_at_long_wavelengths": 2.26, "electronic_permittivity": 5.09, "refractive_index_at_589_nm": 2.36, "refractive_index_at_589_nm_by_polarisation": {"across c": 2.33, "along c": 2.42}, "birefringence_at_long_wavelengths": 0.077, "birefringence_at_589_nm": 0.115, "abbe_number": null, "onset_of_direct_absorption_at_1_per_μm_eV": 2.37, "onset_above_band_gap_eV": 0.26, "onset_of_direct_absorption_at_10_per_μm_eV": 2.96, "direct_absorption_at_589_nm_per_μm": 0, "efficiency_of_an_ideal_solar_cell_0.5_μm_thick_by_direct_absorption_percent": 9.3}, "structure": {"cell": {"a": 7.232, "c": 17.81}, "sites": [["Mg", "6c", 0, 0, 0.3745], ["Al", "9d", 0.5, 0, 0.5], ["Ti", "3a", 0, 0, 0], ["S", "6c", 0, 0, 0.2376], ["S", "18h", 0.1532, 0.8468, 0.0894]], "relaxed_in": "r²SCAN", "starting_structure": "a calculated one from the Materials Project"}, "ground_state": {"method": "r²SCAN", "program": "dft", "energy_above_hull_meV_per_atom": 48, "magnetic_order": "antiferromagnetic"}, "notes_on_the_results": {"notes": ["Every transition is moved up by 1.61 eV, which makes the least direct gap 2.21 eV, as in HSE06. The band gap in HSE06 is 2.11 eV, and without phonons nothing is absorbed between the two.", "The transition across r²SCAN's least direct gap is forbidden or nearly so: its Kane energy 2|p|²/m is under 0.01 eV. No transition at that point up to 3.0 eV higher has a mean Kane energy of 1 eV.", "Some polarisation reaches 1 per μm at 2.22 eV, but from 2.69 to 2.86 eV none does, and only at 2.93 eV do they all. By axis, it is first reached at 2.23 eV across c and 2.37 eV along c. In between, the strongest absorption falls back to 0.25 per μm, at 2.82 eV.", "Up to 9 eV, the mean ε₂, smoothed, has peaks of 0.28 at 2.4 eV, 0.67 at 3.0 eV and 10 at 8.2 eV.", "The mean index rises by 0.0238 from 656 to 486 nm, for an Abbe number of 57.3, which doesn't count, since the crystal absorbs at or near those wavelengths.", "Sunlight (AM1.5G) offers 12.3 mA/cm² above the band gap of 2.11 eV, of which a film 500 nm thick on a mirror, with no reflection at its front, absorbs 5.6 by direct transitions. With only the radiative loss of a perfect absorber with that gap, a film's efficiency would be 9.3%. That is as uncertain as the absorption near the edge.", "The shift exceeds the gap that it corrects, so the strength of the absorption near the edge is uncertain. Where that absorption is strong, the index is uncertain too, even at long wavelengths. In a magnet one shift for all transitions is crude, and those within an ion's own shell, which colour many such crystals, are missing. Its magnetic order, with its orbitals, has less symmetry than the given structure, and so adds to any difference between polarisations. Domains, or warmth, would average that part out.", "The order of its spins splits polarisations that the given structure makes alike, so the spread of the onsets is unsure, and the birefringence may owe something to that order.", "A weaker band lies below the main absorption, and the onset at 1 per μm may be either's.", "The remaining notes are on the crystal's structure and ground state.", "In its magnetic order, a distortion strains the crystal by up to 0.5% and shifts atoms by up to 0.03 Å, which is averaged out in the structure that is given.", "Without a U, the gap in r²SCAN of a compound with moments on an open d shell can be several times too narrow."]}, "run_times": {"this_property": ["HSE06 single point with band energies (28 atoms, 18 k-points, bands at 9 k-points, spin-polarised): 1.8 min on 16 vCPUs (AMD EPYC).", "r²SCAN single point with independent-particle optics, 2 runs (28 atoms, 108 k-points, spin-polarised): 62 s (1 k-point for the optics, 49 empty bands) and 34 min (115 empty bands) on 16 vCPUs (AMD EPYC).", "Together these used 9.8 vCPU-hours."]}}